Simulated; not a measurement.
{"formula": "GaAs", "space_group": "F-43m", "property": "point defect", "of": {"defect": "Mg on Ga's site"}, "method": {"name": "r²SCAN supercell at one k-point, searched from several starting structures in PBEsol, corrected for its size, and set against HSE06's band edges, with the energies of the states that are stable or nearly so from a larger supercell of 128 atoms", "program": "VASP 6.6.1, with our DFT code for the band edges and the permittivity, and pydefect 0.10.1 for the correction", "known_error": "Twenty-four acceptors' levels were 0.26 eV from measured ones on average, and mostly too deep; formation energies were 0.5 eV off for Schottky and Frenkel pairs, nearly all in halides, and a like calculation of neutral oxygen vacancies was 0.8 eV off; those tests had no larger supercell, with which 21 acceptors' error fell from 0.22 to 0.16 eV."}, "notes": ["Charges from +1 to −1 were calculated, in a supercell of 54 atoms whose images lie 12.0 Å apart. There, at one mean-value k-point, away from Γ, VASP relaxed six defect structures with PBEsol, and then, with r²SCAN, the best at each charge that the defect held. A relaxation stops, often at its first step in the second functional, once it is predicted to gain under 4 meV more in the first or 8 meV in the second, and that gain is counted. One that runs out of steps may have up to 50 meV left. The size correction (after Kumagai and Oba) uses a static permittivity of 13.6.", "Only the nearest neighbours are listed, so longer bonds may be left out."], "structure": {"cell": {"a": 5.666}, "sites": [["Ga", "4a", 0, 0, 0], ["As", "4c", 0.25, 0.25, 0.25]], "relaxed_in": "r²SCAN", "starting_structure": "a measured one from the Crystallography Open Database"}, "values": {"host_band_gap_eV": 1.35, "stable_charges": [0, -1], "transition_levels": [{"charges": "0/-1", "above_valence_band_eV": 0.03, "below_conduction_band_eV": 1.32, "kind": "shallow acceptor"}], "formation_energy_with_fermi_level_at_valence_band_top_eV": {"0": 1.03, "-1": 1.07}, "formation_energy_with_fermi_level_in_mid_gap_eV": 0.39, "growth_for_these_energies": {"favours_the_defect": "most", "chemical_potentials_from_elements_at_0_K_eV": {"Mg": -1.28, "Ga": -0.85}, "in_equilibrium_with": ["solid Mg₃As₂ from the Materials Project", "solid MgAs₄ from the Materials Project"]}}, "measured": ["Measured on GaAs (zincblende, F-43m): defect level above the valence band 0.028 eV (for Mg, acceptor).", "Measured on GaAs (zincblende, F-43m): defect level above the valence band 0.028 eV (for Mg, acceptor, Ga site).", "Measured on GaAs (zincblende, F-43m): defect level above the valence band 0.03 eV (for Mg, acceptor).", "Measured on GaAs (F-43m): defect level above the valence band 0.028 eV (for Mg, shallow acceptor)."], "ground_state": {"method": "r²SCAN", "program": "our DFT code", "energy_above_hull_meV_per_atom": 0, "magnetic_order": "none"}, "notes_on_the_results": {"notes": ["Aligned by the mean electrostatic potential, HSE06's valence-band top lies 0.16 eV below r²SCAN's, and its conduction-band bottom 0.25 eV above r²SCAN's, whose gap is 0.94 eV with the supercell's settings. Unless it is said below, a deep level stays put while those edges move, so its depth changes by that edge's shift.", "With r²SCAN, VASP also relaxed the states that are stable or nearly so in a larger supercell, of 128 atoms whose images lie 16.0 Å apart, and corrected them likewise. That changed their energies by −0.05 eV at −1. The results include those changes, while the structures and any other state's energy are the first cell's. Counting from the valence-band top, the first cell alone gave (0/−1) shallow, about 0.031 eV from the valence-band top by a hydrogen-like model.", "The level (0/−1) is shallow: no deeper state of its hole was found by a search that began in PBEsol, and a hydrogen-like model with a calculated band mass of 0.41 free-electron masses binds it by roughly 0.031 eV.", "At a charge of −1, it has 4 As at 2.51 Å, where Ga had 4 As at 2.45 Å.", "With the Fermi level less than 0.29 eV below the conduction-band bottom its energy is below zero, so it would form until it had pushed the Fermi level back.", "The remaining notes are on the crystal's structure and ground state.", "At its size, the gap in r²SCAN is typically 20 to 40% too narrow, by our tests, and can be under half the real one."]}, "run_times": {"this_property": ["Our DFT code, r²SCAN single point (2 atoms, 6×6×6 k-mesh): 3 s on 4 vCPUs (AMD EPYC).", "Our DFT code, HSE06 single point with band energies (2 atoms, 7×7×7 k-mesh, bands at 1 k-point): 8 s on 16 vCPUs (AMD EPYC).", "Our DFT code, r²SCAN single point with band energies (2 atoms, 7×7×7 k-mesh, bands at 4 k-points): 4 s on 4 vCPUs (AMD EPYC).", "Our DFT code, r²SCAN DFPT Γ-point phonons, permittivity and Born charges with their ground state (2 atoms, 8×8×8 k-mesh, 8×8×8 k-mesh for the density and further k-points of its own for the field's response): 16 s on 4 vCPUs (Intel Xeon).", "pydefect, finite-size charge corrections, 6 runs: 2 to 3 s each on 4 vCPUs (AMD EPYC), summing to 13 s.", "Its runs, timed or not, include those on the perfect crystal, and any on an element, but not those behind its hull of competing phases."]}}